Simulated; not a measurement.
{"formula": "CrPt8Cu2", "space_group": "C2/m", "property": "plasma frequency and Fermi velocity", "method": {"name": "r²SCAN", "program": "The DFT code and BoltzTraP2 26.3.1", "known_error": "In our tests on 28 metals, its plasma frequencies missed the measured ones by 13% in the median and were mostly too high, most of all in the magnets Fe and FeSn, at 1.7 and 2.6 times the measured."}, "notes": ["BoltzTraP2 interpolated the bands from 7362 irreducible k-points. The sums over the Fermi surface are at 300 K, without spin–orbit coupling, averaged over magnetic domains. The plasma frequency is Drude's, unscreened. All electrons are taken to have one mean free path λ, which isn't calculated. Correlations that make electrons heavier are left out.", "These are the figures of the magnetic order that is given, and can change much with that order.", "The remaining notes are on the crystal's structure and ground state.", "r²SCAN puts the magnetic metals Cr, Fe and Co too low in energy beside many of their compounds, so one that has been made can seem unstable, most of all where that element is among its competing phases.", "r²SCAN can give a metal moments that are too large, or that the real one lacks, and can choose the wrong order."], "caution": "Some of these results are doubtful; see the notes after them.", "values": {"plasma_frequency_eV": 2.57, "rms_fermi_velocity_1e5_m_per_s": 2.08, "resistivity_times_mean_free_path_1e-16_ohm_m2": 18.0, "lowest_plasma_frequency_eV": 2.46, "highest_plasma_frequency_eV": 2.67, "resistivity_times_mean_free_path_along_best_axis_1e-16_ohm_m2": 16.2, "resistivity_times_mean_free_path_along_worst_axis_1e-16_ohm_m2": 20.6}, "structure": {"cell": {"a": 13.92, "b": 3.88, "c": 6.159, "beta": 106.06}, "sites": [["Cr", "2a", 0, 0, 0], ["Pt", "4i", 0.0949, 0, 0.4467], ["Pt", "4i", 0.1818, 0, 0.9158], ["Pt", "4i", 0.3631, 0, 0.8148], ["Pt", "4i", 0.4515, 0, 0.275], ["Cu", "4i", 0.2732, 0, 0.3674]], "relaxed_in": "r²SCAN", "starting_structure": "a calculated one from the Alexandria database"}, "ground_state": {"method": "r²SCAN", "program": "dft", "energy_above_hull_meV_per_atom": 35, "magnetic_order": "antiferromagnetic"}, "notes_on_the_results": {"notes": ["The plasma frequency is 2.67 eV at 20° from a, 2.58 along b and 2.46 at 20° from the normal to the ab plane, with a root mean square of 2.57. On their own k-mesh, these sums have 0.85 states per eV and atom at the Fermi level.", "The resistivity times λ is 16.2 × 10⁻¹⁶ Ω m² along b, 17.7 at 19° from a and 20.6 at 19° from the normal to the ab plane, with a harmonic mean of 18.0.", "These figures aren't quite converged: between the two densest k-meshes that were used, the lowest, the middle and the highest plasma frequency differ by 0.10, 0.12 and 0.14 eV, and their root mean square by 5%."]}, "run_times": {"this_property": ["r²SCAN single point with band energies, 55 runs (22 atoms, 320 k-points, spin-polarised): from 1.7 min (bands at 122 k-points) to 3.6 min (bands at 247 k-points) on 16 vCPUs (AMD EPYC), summing to 2.1 h.", "BoltzTraP2, band interpolation and Boltzmann transport, 4 runs (22 atoms, 30 bands): from 4 s (122 irreducible k-points) to 38 s (2,466 irreducible k-points) on 4 vCPUs (AMD EPYC), summing to 57 s.", "BoltzTraP2, band interpolation and Boltzmann transport (22 atoms, 30 bands, 7,362 irreducible k-points): 2.3 min on 32 vCPUs (Intel Xeon).", "Together these used 36 vCPU-hours."]}}